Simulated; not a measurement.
{"formula": "Y3C4", "space_group": "P4/mnc", "property": "barrier to an atom's migration", "of": {"atom": "Y", "mechanism": "vacancy", "path": "the easiest"}, "method": {"name": "r²SCAN in a supercell, on paths from nudged elastic bands in the learned potential PET-MAD", "program": "The DFT code, with UPET 0.3.1 and ASE 3.30 for the paths"}, "notes": ["The barrier is the least energy, above the lowest form of one isolated vacancy, at which the hops that were found join into an endless path. The energy to make the vacancy, its binding to other defects, and zero-point motion are left out.", "The supercell has 70 atoms and repeats every 8.1 Å, with the crystal's lattice held. The vacancy is neutral, since the crystal is a metal.", "The potential's own figures come from structures that the learned potential PET-MAD relaxed and DFT didn't. The potential was trained on r²SCAN.", "An element's sites are numbered in the order in which the structure lists them.", "The search follows a limited number of forms and hops, and can miss a lower path.", "Fixed settings of the search for hops, unless a run says otherwise: BFGS relaxes the defect's forms to 0.015 eV/Å or for 150 steps, whichever comes first. Each hop is first relaxed halfway along, in up to 5 of the roomiest ways past the atoms in between. Only hops that may bear on a barrier, and a few more, get a band, by one of those ways. Another way gets one only if its middle lies below that band's top, so a lower way can be missed. A band starts with 5 to 9 images between its ends, and has springs of 1 eV/Å² and the improved tangent. FIRE moves it to 0.3 eV/Å or for 25 steps, and then, with its top image climbing and looser limits for the others, to 0.04 eV/Å or for 80 steps. A band that passes a resting place is split there. A top image that hasn't settled is then moved on its own, by BFGS. A hop is given up if its ends relax to other places, if over 0.12 eV/Å is left on its top image, or if an atom jumps over 2.2 Å between images. In a larger cell BFGS relaxes each form and saddle to 0.01 eV/Å or for 110 steps, with a saddle kept from moving along its band. Any band still running 120 minutes into the search is stopped, and so is any relaxation at 180 minutes.", "Fixed settings of DFT's correction of a hop: it takes up to 10 quasi-Newton steps, which start from the potential's force constants and move no atom over 0.2 Å. They end once the next is predicted to change the energy by under 0.02 eV, or 0.06 after the last that is allowed, and that change is added. A saddle whose first forces reach 0.15 eV/Å (rms) is also tested by a step off it, if any step is left."], "caution": "Some of these results are doubtful; see the notes after them.", "structure": {"cell": {"a": 8.118, "c": 16.002}, "sites": [["Y", "2a", 0, 0, 0], ["Y", "4e", 0, 0, 0.3127], ["Y", "8h", 0.202, 0.4044, 0], ["Y", "16i", 0.0998, 0.7117, 0.1466], ["C", "4e", 0, 0, 0.1573], ["C", "4e", 0, 0, 0.4595], ["C", "8g", 0.3503, 0.8503, 0.25], ["C", "8h", 0.1058, 0.6954, 0], ["C", "16i", 0.0982, 0.3064, 0.3264]], "relaxed_in": "r²SCAN", "starting_structure": "a calculated one from the Materials Project"}, "values": {"barrier_eV": 1.56, "path_crosses_the_crystal": "in the ab plane", "hops_calculated_in_DFT": [{"between": "Y4 and Y4", "length_Å": 3.55, "direction": "along ⟨112⟩", "saddle_above_the_lowest_form_eV": 1.24}, {"between": "Y4 and Y4", "length_Å": 3.5, "direction": "along ⟨210⟩", "saddle_above_the_lowest_form_eV": 1.56}, {"between": "Y4 and Y3", "length_Å": 3.48, "saddle_above_the_lowest_form_eV": 1.73}, {"between": "Y4 and Y3", "length_Å": 3.52, "saddle_above_the_lowest_form_eV": 1.95}, {"between": "Y4 and Y3", "length_Å": 3.52, "saddle_above_the_lowest_form_eV": 1.96}], "neighbours_of_the_moving_atom": {"at_the_limiting_saddle": "3 C at 2.21 to 2.55 Å, 2 more C at 2.61 to 2.83 Å and 2 Y at 2.89 to 2.99 Å", "nearest_other_atom_there": "C at 3.55 Å", "nearest_C_there_had_they_not_moved": "1.88 to 2.54 Å", "nearest_C_when_it_is_on_its_lattice_site": "6 at 2.35 to 2.66 Å"}, "by_the_learned_potential_alone": {"barrier_without_size_correction_eV": 1.71, "energies_along_the_limiting_hop_without_size_correction_eV": [0.0, 0.37, 1.18, 1.61, 1.67, 1.71, 1.28, 0.29, 0.02], "limiting_hop_bows_by_Å": 0.5}}, "ground_state": {"method": "r²SCAN", "program": "dft", "energy_above_hull_meV_per_atom": 0, "magnetic_order": "none"}, "notes_on_the_results": {"notes": ["As the potential relaxes it in this supercell, without DFT, the vacancy is lowest at Y4. It is 0.90 eV higher at Y3, 1.25 eV higher at Y2 and 2.88 eV higher at Y1.", "The barrier isn't corrected for the strain between the defect and its periodic copies, which is often worth 0.1 eV. The potential's correction, from a cell of 280 atoms (16.2 Å), wasn't applied, since the potential misses r²SCAN's energy for a form or saddle here by over 0.2 eV.", "On the potential's vacancy and saddle, r²SCAN found forces of 0.22 eV/Å (rms). Relaxing them in r²SCAN moved atoms by up to 0.14 Å. That took 1 step for the vacancy and 1 step for the saddle.", "Of 19 candidate hops, the potential has a finished band for 7. With no correction for the cell's size, it has the limiting hop's top at 1.71 eV. The lowest hop that this calculation left to the potential is one from Y4 to Y4, of 3.80 Å along ⟨210⟩, with its top at 2.74 eV. Those with no finished band include one from Y4 to Y2, of 3.73 Å, whose roughly relaxed middle lies at 3.17 eV.", "Joining hops into one network in all three directions takes 1.73 eV, by a calculation that rests partly on structures which only the potential relaxed.", "In the supercell the potential has 1.65 eV for the saddle that limits its own easiest path, and on the same structures, with no atom moved, a second potential, PET-OMat, has 1.29 eV."]}, "run_times": {"this_property": ["The learned potential PET-MAD, relaxations and nudged elastic bands for a vacancy's hops, then single points of the smaller cell in PET-OMat (69 atoms, at least 7 paths, minima and saddles relaxed again with 279 atoms): 24 min on 16 vCPUs (AMD EPYC).", "The learned potential PET-MAD, finite-difference Hessian to precondition DFT's steps, 6 runs (69 atoms): 37 to 79 s each on 4 vCPUs, summing to 5.0 min.", "r²SCAN single point, 19 runs (69 atoms, 75 k-points): 79 s to 3.0 min each on 16 vCPUs (AMD EPYC), summing to 44 min.", "Together these used 18 vCPU-hours."]}}